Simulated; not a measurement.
{"formula": "Ba2Cu5Ga4", "space_group": "Fmmm", "property": "plasma frequency and Fermi velocity", "method": {"name": "r²SCAN", "program": "The DFT code and BoltzTraP2 26.3.1", "known_error": "In our tests on 28 metals, its plasma frequencies missed the measured ones by 13% in the median and were mostly too high, most of all in the magnets Fe and FeSn, at 1.7 and 2.6 times the measured."}, "notes": ["The sums over the Fermi surface are at 300 K, without spin–orbit coupling. The plasma frequency is Drude's, unscreened. All electrons are taken to have one mean free path λ, which isn't calculated. Correlations that make electrons heavier are left out."], "caution": "Some of these results are doubtful; see the notes after them.", "values": {"plasma_frequency_eV": 4.12, "rms_fermi_velocity_1e5_m_per_s": 5.58, "resistivity_times_mean_free_path_1e-16_ohm_m2": 17.2, "lowest_plasma_frequency_eV": 3.19, "highest_plasma_frequency_eV": 5.05, "resistivity_times_mean_free_path_along_best_axis_1e-16_ohm_m2": 12.1, "resistivity_times_mean_free_path_along_worst_axis_1e-16_ohm_m2": 25.2}, "structure": {"cell": {"a": 5.42, "b": 10.729, "c": 15.112}, "sites": [["Ba", "8i", 0, 0, 0.3557], ["Cu", "4a", 0, 0, 0], ["Cu", "8e", 0.25, 0.25, 0], ["Cu", "8f", 0.25, 0.25, 0.25], ["Ga", "16m", 0, 0.1753, 0.123]], "relaxed_in": "r²SCAN", "starting_structure": "a calculated one from the Alexandria database"}, "ground_state": {"method": "r²SCAN", "program": "dft", "energy_above_hull_meV_per_atom": 96, "magnetic_order": "none"}, "notes_on_the_results": {"notes": ["The plasma frequency is 5.05 eV along c, 3.91 along a and 3.19 along b, with a root mean square of 4.12. On their own k-mesh, these sums have 0.42 states per eV and atom at the Fermi level.", "The resistivity times λ is 12.1 × 10⁻¹⁶ Ω m² along c, 19.1 along a and 25.2 along b, with a harmonic mean of 17.2.", "A check of the slopes at some points suggests that the interpolation makes the plasma frequency about 3% too low."]}, "run_times": {"this_property": ["r²SCAN single point with band energies, 19 runs (11 atoms, 240 k-points): from 8 s (bands at 70 k-points) to 81 s (bands at 1,186 k-points) on 16 vCPUs, summing to 12 min.", "BoltzTraP2, band interpolation and Boltzmann transport, 5 runs (11 atoms, 5 bands): from 7 s (70 irreducible k-points) to 81 s (2,835 irreducible k-points) on 4 vCPUs (AMD EPYC), summing to 2.0 min.", "BoltzTraP2, band interpolation and Boltzmann transport (11 atoms, 5 bands, 8,301 irreducible k-points): 4.8 min on 32 vCPUs (AMD EPYC).", "Together these used 5.8 vCPU-hours."]}}